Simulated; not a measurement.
{"formula": "CdAs2", "space_group": "I4_122", "property": "pair of antisites", "of": {"defect": "As and Cd on each other's sites", "charge": 0}, "method": {"name": "r²SCAN+rVV10 supercell, relaxed in a fixed cell", "program": "dft", "known_error": "It wasn't checked against measurement; in seven tests a larger cell changed it by up to 0.34 eV, and may change it by more where the two atoms aren't neighbours or leave their sites."}, "notes": ["Two nearby atoms of unlike elements, from among As and Cd, were exchanged in a supercell of 72 atoms that repeats every 11.3 Å, and all atoms were relaxed in the fixed cell.", "Only the neutral defect was calculated, though in a crystal with a gap a charged one may cost less."], "caution": "The crystal's structure or ground state is in some doubt; see the notes after the results.", "values": {"energy_to_exchange_two_nearby_atoms_eV": 2.37}, "structure": {"cell": {"a": 7.981, "c": 4.691}, "sites": [["Cd", "4a", 0, 0, 0], ["As", "8f", 0.4396, 0.25, 0.125]], "relaxed_in": "r²SCAN+rVV10", "starting_structure": "a calculated one from the Materials Project"}, "ground_state": {"method": "r²SCAN+rVV10", "program": "dft", "energy_above_hull_meV_per_atom": 0, "magnetic_order": "none"}, "notes_on_the_results": {"notes": ["The pair is As–Cd (2.70 Å), whose exchange takes 2.37 eV.", "The mean distance to the atoms that were nearest to each site goes from 2.57 to 2.83 Å with Cd on As's site (3 As and 1 Cd, which end at 2.63 to 3.40 Å) and from 2.70 to 2.64 Å with As on Cd's site (1 Cd and 3 As, which end at 2.55 to 2.73 Å). The only distance that shortens by 0.4 Å or more, to under 3.6 Å, is As–Cd, from 4.16 to 3.58 Å.", "The crystal's gap in r²SCAN+rVV10 is 0.62 eV, and the swap leaves 2.0 electrons in it, about 0.3 eV above the valence band.", "A learned potential (PET-OMat) gave DFT its first guess, and found no other low minimum by pushing the atoms around this pair, leaving aside any in which it goes back.", "The remaining notes are on the crystal's structure and ground state.", "At its size, the gap in r²SCAN+rVV10 is typically 20 to 40% too narrow, by our tests, and can be under half the real one."]}, "run_times": {"this_property": ["The learned potential PET-OMat, relaxations of a supercell with an antisite pair (72 atoms, 1 defect position): 45 s on 16 vCPUs (AMD EPYC).", "r²SCAN+rVV10 relaxation in a fixed cell, 2 runs (72 atoms, 8 k-points): 99 s (5 steps) and 2.1 min (6 steps) on 16 vCPUs (AMD EPYC).", "r²SCAN+rVV10 single point, 4 runs: from 15 s (6 atoms, 432 k-points) to 4.8 min (72 atoms, 36 k-points) on 16 vCPUs (AMD EPYC), summing to 9.2 min.", "r²SCAN+rVV10 single point (6 atoms, 96 k-points): 7 s on 4 vCPUs (AMD EPYC).", "Together these used 3.7 vCPU-hours.", "Its runs, timed or not, include those on the perfect crystal."]}}